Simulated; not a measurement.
{"formula": "Ba2Au3GaSb4", "space_group": "P-4m2", "property": "Mössbauer parameters", "of": {"nucleus": "197Au"}, "method": {"name": "r²SCAN+rVV10", "program": "dft", "known_error": "Those of linear gold(I) were 11 to 38% too small, and those of square-planar gold(III) up to 1.9 mm/s off, most of all where the measured one is near zero."}, "notes": ["Spin–orbit coupling is left out, which can move the gradients at and beside Au and Sb. In our tests it moved some heavy elements' by next to nothing, and Bi's in Bi₂Se₃ by over half."], "caution": "Some of these results are doubtful; see the notes after them.", "structure": {"cell": {"a": 4.964, "c": 10.823}, "sites": [["Ba", "2g", 0, 0.5, 0.2462], ["Au", "1a", 0, 0, 0], ["Au", "2g", 0, 0.5, 0.6245], ["Ga", "1b", 0.5, 0.5, 0], ["Sb", "1c", 0.5, 0.5, 0.5], ["Sb", "1d", 0, 0, 0.5], ["Sb", "2g", 0, 0.5, 0.8752]], "relaxed_in": "r²SCAN+rVV10", "starting_structure": "a calculated one from the Alexandria database"}, "values": {"sites": {"Au1": {"isomer_shift_mm_per_s": null, "quadrupole_splitting_mm_per_s": -0.14, "Vzz_1e21_V_per_m2": -1.37, "asymmetry": 0, "Vzz_axis": "along c"}, "Au2": {"isomer_shift_mm_per_s": null, "quadrupole_splitting_mm_per_s": -0.73, "Vzz_1e21_V_per_m2": -6.86, "asymmetry": 0.16, "Vzz_axis": "along c (towards a neighbouring Sb)"}}}, "ground_state": {"method": "r²SCAN+rVV10", "program": "dft", "energy_above_hull_meV_per_atom": 53, "magnetic_order": "none"}, "notes_on_the_results": {"notes": ["The parameters are for atoms at rest. Velocities are for the γ ray of 77.3 keV. The splitting has the sign of eQVzz, for the ground level's tabulated quadrupole moment Q of +547 mb (Stone, IAEA, INDC(NDS)-0833, 2021). A site's number counts its element's sites in the structure's order.", "At Au1 the isomer shift comes out as +2.11 mm/s.", "At Au1, a coarser mesh of k-points changes the quadrupole splitting by 0.01 mm/s.", "At Au2 the isomer shift comes out as +1.87 mm/s.", "By Löwdin's projections in the DFT code, Au1's d orbitals hold 9.70 electrons, and dxy + dx²−y² − (dxz + dyz)/2 − dz² is −0.02, with z along the axis of Vzz; Au2's d orbitals hold 9.65 electrons, and dxy + dx²−y² − (dxz + dyz)/2 − dz² is −0.01, with z along the axis of Vzz. These counts move charge from anions to cations, so they compare only between sites with like neighbours, and to about 0.03 electron. A positive imbalance makes Vzz more positive, but uneven p orbitals, which aren't counted, often outweigh it.", "The isomer shift is against a source in Pt, from the density at the nucleus by a straight line that is fitted to the measured shifts of 12 sites. It misses those by nearly a fifth of their range, so the shift isn't given as a value."]}, "run_times": {"this_property": ["r²SCAN+rVV10 single point with electric field gradients (10 atoms, 1,440 k-points): 3.5 min on 4 vCPUs (Intel Xeon).", "r²SCAN+rVV10 single point with electric field gradients on a coarser k-mesh as a check (10 atoms, 648 k-points): 41 s on 4 vCPUs (Intel Xeon).", "r²SCAN+rVV10 single point (10 atoms, 384 k-points): 40 s on 4 vCPUs (AMD EPYC).", "Together these used 20 vCPU-minutes."]}}